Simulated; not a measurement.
{"formula": "Bi2O3", "space_group": "R-3c", "property": "Bader charges", "method": {"name": "r²SCAN, with Bader's analysis of the density", "program": "our DFT code", "known_error": "In our tests on over 100 crystals, our DFT code's and VASP's mean charges of an element differed by 0.01 e in the median, and by about 0.3 e at most, in perchlorates, where our DFT code's match a calculation with all the electrons."}, "notes": ["A Bader charge is not an oxidation state: in a salt it's usually smaller, and in an alloy it also counts how the atoms share the space.", "Our own script averages the atoms' charges, and gives any maximum of the density on a bond between two like atoms of a non-metal or metalloid to those atoms.", "The values leave out spin–orbit coupling.", "The remaining notes are on the crystal's structure and ground state.", "With spin–orbit coupling a gap in r²SCAN is usually too narrow, so it needn't be nearer the real one than the gap without."], "structure": {"cell": {"a": 6.368, "c": 13.802}, "sites": [["Bi", "12c", 0, 0, 0.1352], ["O", "18e", 0.2495, 0, 0.25]], "relaxed_in": "r²SCAN", "starting_structure": "a calculated one from the Alexandria database"}, "values": {"mean_charges_e": {"Bi": 1.89, "O": -1.26}, "mean_basin_volumes_Å3": {"Bi": 19.3, "O": 14.0}}, "ground_state": {"method": "r²SCAN", "program": "our DFT code", "energy_above_hull_meV_per_atom": 44, "magnetic_order": "none"}, "notes_on_the_results": {"notes": ["The remaining notes are on the crystal's structure and ground state.", "The crystal lies 44 meV per atom above another structure of this formula, a measured one (COD 1526458) in space group P2_1/c.", "Without spin–orbit coupling, a wide gap in r²SCAN of an oxide of Bi is typically within about 10% of the measured edge of absorption."]}, "run_times": {"this_property": ["Our DFT code, r²SCAN single point with Bader charges (10 atoms, 7×7×7 k-mesh): 10 s on 4 vCPUs (AMD EPYC)."]}}